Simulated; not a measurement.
{"formula": "CaVBr4", "space_group": "C2/m", "property": "magnetic ground state among collinear orders", "method": {"name": "r²SCAN+U+rVV10 (U = 1 eV on V)", "program": "dft", "known_error": "On oxides and halides with a U in our tests, it told rightly whether a magnet has a net moment or is an antiferromagnet in 158 of 184, missed measured ordered moments by 0.3 μB on average, and gave an order to 10 of 11 that really have none. Its competing phases and elements may have used any of our builds. Put on one zero, their energies agreed within 0.13 meV per atom in nine of ten, but about one magnetic run in fifty ended in another state."}, "notes": ["The moments are spins alone, and a site's is that within a sphere whose radius is about 0.4 of its atom's shortest bond.", "In our tests on five chlorides and bromides, the gap in r²SCAN with a U was up to 1.5 eV too narrow."], "caution": "Some of these results are doubtful; see the notes after them.", "structure": {"cell": {"a": 14.314, "b": 3.99, "c": 6.933, "beta": 119.06}, "sites": [["Ca", "2a", 0, 0, 0], ["V", "2d", 0, 0.5, 0.5], ["Br", "4i", 0.1204, 0, 0.4749], ["Br", "4i", 0.3755, 0, 0.0638]], "relaxed_in": "r²SCAN+U+rVV10 (U = 1 eV on V)", "starting_structure": "a calculated one from the Alexandria database"}, "values": {"magnetic_order": "antiferromagnetic", "kind_of_order_is_decided_in_this_method": false, "net_moment_μB_per_formula_unit": 0.0, "site_moments_μB": {"V": [2.6, -2.6]}, "list_of_orders": [{"order": "the ground state's order (spins opposed in none of the V–V pairs at 3.99 Å, all at 6.93 Å and half at 7.43 Å)", "energy_meV_per_magnetic_atom": -0.3}, {"order": "spins opposed in none of the V–V pairs at 3.99 Å, half at 6.93 Å and 1/4 at 7.43 Å", "energy_meV_per_magnetic_atom": -0.2}, {"order": "parallel spins", "energy_meV_per_magnetic_atom": 0}, {"order": "spins opposed in none of the V–V pairs at 3.99 Å, none at 6.93 Å and all at 7.43 Å", "energy_meV_per_magnetic_atom": 0.2}, {"order": "spins opposed in all of the V–V pairs at 3.99 Å, none at 6.93 Å and half at 7.43 Å", "energy_meV_per_magnetic_atom": 4.6}]}, "ground_state": {"method": "r²SCAN+U+rVV10", "program": "dft", "energy_above_hull_meV_per_atom": 23}, "notes_on_the_results": {"notes": ["By their coarse meshes of k-points, the list's energies can be several meV off.", "The magnetic order is undecided, since the lowest states are too close to rank with confidence. One of them has a net moment of 3.0 μB per formula unit, and the values are for another. Spins are parallel out to 3.99 Å, and opposed in all of the V–V pairs at 6.93 Å and in half at 7.43 Å.", "This is the lowest state found from 15 collinear starts. The list's distances and energies, per V, are from rougher runs with fewer k-points, on the structure relaxed from parallel spins. With the full k-points, and relaxed only where that promised a gain, this state lies 0.3 meV per V below parallel spins. Relaxing this order promised next to no gain, so its structure is the one to which the parallel start relaxed. The gap depends on the order: in r²SCAN+U+rVV10 and on the same k-points, another state, with a net moment of 3.0 μB per formula unit, has a gap that is 0.19 eV narrower. In the rougher runs, an opposed order at +2.1 meV per V has a gap in r²SCAN+U+rVV10 that is 0.27 eV wider than parallel spins'. The list leaves out further states, from +2.1 up."]}}